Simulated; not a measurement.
{"formula": "Na2MnI5", "space_group": "Cm", "property": "magnetic ground state among collinear orders", "method": {"name": "r²SCAN+U+rVV10 (U = 1.7 eV on Mn)", "program": "dft", "known_error": "On oxides and halides with a U in our tests, it told rightly whether a magnet has a net moment or is an antiferromagnet in 158 of 184, missed measured ordered moments by 0.3 μB on average, and gave an order to 10 of 11 that really have none. Its competing phases and elements may have used any of our builds. Put on one zero, their energies agreed within 0.13 meV per atom in nine of ten, but about one magnetic run in fifty ended in another state."}, "notes": ["The moments are spins alone, and a site's is that within a sphere whose radius is about 0.4 of its atom's shortest bond.", "A label such as I2 counts that element's sites, in the structure's order.", "The values with spin–orbit coupling rest on a further run, with no atom moved and the spins started along c. All the others leave it out.", "The polarisation is averaged over about 0.1 eV.", "Moments that are too large can reverse the polarisation's sign, as they do in iron."], "caution": "Some of these results are doubtful; see the notes after them.", "values": {"magnetic_order": "ferromagnetic", "kind_of_order_is_decided_in_this_method": false, "net_moment_μB_per_formula_unit": 4.01, "magnetisation_T": 0.16, "site_moments_μB": {"Mn": 4.29, "I2": -0.11, "I3": -0.08, "I4": -0.1}, "spin_polarisation_at_fermi_level_percent": 77, "with_spin_orbit": {"sizes_of_spin_moments_μB": {"Mn": 4.31}, "net_spin_moment_μB_per_formula_unit": 4.08}, "without_it_on_the_same_k_points": {"sizes_of_spin_moments_μB": {"Mn": 4.3}, "net_spin_moment_μB_per_formula_unit": 4.02}, "list_of_orders": [{"order": "parallel spins", "energy_meV_per_magnetic_atom": 0}, {"order": "spins opposed in all of the Mn–Mn pairs at 7.00 Å and none at 7.22 Å", "energy_meV_per_magnetic_atom": 3.8}, {"order": "spins opposed in all of the Mn–Mn pairs at 7.00 Å and half at 7.22 Å", "energy_meV_per_magnetic_atom": 3.9}, {"order": "spins opposed in none of the Mn–Mn pairs at 7.00 Å and all at 7.22 Å", "energy_meV_per_magnetic_atom": 3.9}]}, "structure": {"cell": {"a": 10.974, "b": 9.383, "c": 7.005, "beta": 123.87}, "sites": [["Na", "4b", 0, 0.2215, 0], ["Mn", "2a", 0.1918, 0, 0.5799], ["I", "2a", 0.2121, 0, 0.9973], ["I", "2a", 0.4868, 0, 0.7596], ["I", "2a", 0.9009, 0, 0.227], ["I", "4b", 0.1962, 0.2898, 0.525]], "relaxed_in": "r²SCAN+U+rVV10 (U = 1.7 eV on Mn)", "starting_structure": "a calculated one from the Alexandria database"}, "ground_state": {"method": "r²SCAN+U+rVV10", "program": "dft", "energy_above_hull_meV_per_atom": 124}, "notes_on_the_results": {"notes": ["By their coarse meshes of k-points, the list's energies can be several meV off.", "The crystal's relaxation moved far from the starting structure.", "The magnetic order is undecided, since the lowest states are too close to rank with confidence. One of them has opposed spins and no net moment, and the values are for another.", "This is the lowest state found from ten collinear starts. The list's distances and energies, per Mn, are from rougher runs with fewer k-points, on the structure relaxed from parallel spins. With the two compared states relaxed and with the full k-points, the best other state (spins opposed in all of the pairs at 7.00 Å and half at 7.22 Å) lies 1.1 meV per Mn higher. The list leaves out further states, from +5.8 up.", "The electrons with a U may settle in several states, and this is the lowest that a search found in this cell.", "The minority spin has a gap of 3.01 eV, with the Fermi level within 0.05 eV of its lower edge.", "The crystal comes out as a metal with its U, which suits insulators: a U favours moments, and an order of charges or orbitals that would open a gap can be missed.", "Spin–orbit coupling takes the ground state's density of states at the Fermi level from 0.19 to 0.23 per eV per atom."]}}